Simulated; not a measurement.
{"formula": "Ba6Rh2IBr3", "space_group": "C2/m", "property": "orbital make-up of the electronic states", "method": {"name": "r²SCAN+rVV10, with Löwdin's projections of the states", "program": "our DFT code", "known_error": "In our tests on 61 crystals, our DFT code and VASP agreed within 0.05 eV on a centre and 1 point on a share nine times in ten, but another choice of orbitals often changes a share by 10 to 60% of itself, and typically moves a centre by 0.1 eV, or by 0.3 for an early metal's d and 0.7 for a metal's p."}, "notes": ["Our DFT code projects the states on free atoms' orbitals, made orthogonal by Löwdin's method, and our own script averages over energy, so counts and shares are approximate.", "A shell's centre is the mean energy of the middle 80% of its filled states, over all its element's atoms, and its marks are the means around their 10% and 90% points. Its count includes its share of the bonds, so a formally empty shell has one too.", "Energies are from the Fermi level, and states are counted down to −12 eV, or −17 for Ba 5p, I 5p and Br 4p. A shell may have gaps between its marks, so its centre is a mean and needn't be a level. Weight in a distant band can pull a mark far out, and the centre too.", "Densities of states are of both spins, and are converged to about 5%, except beside narrow peaks and in dips. Those at the Fermi level are averaged over about 0.1 eV, so beside a steep edge they take in its tail.", "The rest of the states lies in shells that aren't named, such as most elements' outer s, or in no orbital, as between the atoms. Most metals' empty p shells aren't projected on, so their neighbours' counts and shares take in part of that weight.", "The empty d shell of Ba is projected on for the shares, and not for the counts.", "The d shell of Ba is wide enough to take in part of the neighbours' states, so its weight at the Fermi level can be too high.", "These states are calculated without spin–orbit coupling, which would split Ba 5p, Br 4p and I 5p."], "values": {"filled_shells": {"Ba 5p": {"electrons_per_atom": 5.9, "centre_eV": -14.49, "lower_mark_eV": -14.9, "upper_mark_eV": -14.1}, "Rh 4d": {"electrons_per_atom": 9.1, "centre_eV": -2.06, "lower_mark_eV": -2.4, "upper_mark_eV": -1.7}, "I 5p": {"electrons_per_atom": 5.7, "centre_eV": -5.47, "lower_mark_eV": -6.1, "upper_mark_eV": -5.0}, "Br 4p": {"electrons_per_atom": 5.8, "centre_eV": -5.66, "lower_mark_eV": -6.3, "upper_mark_eV": -5.1}}, "states_at_the_fermi_level_per_eV_per_atom": 0.56, "mean_states_per_eV_per_atom_in_ranges_from_the_fermi_level": {"−1.5 to 0 eV": 0.22, "−0.3 to 0 eV": 0.43, "0 to 0.3 eV": 0.58, "0 to 1.5 eV": 0.77}, "shares_at_the_fermi_level_percent": {"Ba 5d": 71, "Rh 4d": 4, "Br 4p": 3, "I 5p": 1, "the rest": 21}, "states_at_the_fermi_level_per_eV_per_atom_of_its_element": {"Ba 5d": 0.79, "Rh 4d": 0.14, "I 5p": 0.035, "Br 4p": 0.066}}, "structure": {"cell": {"a": 20.364, "b": 4.503, "c": 9.916, "beta": 103.59}, "sites": [["Ba", "4i", 0.1758, 0, 0.5652], ["Ba", "4i", 0.1783, 0, 0.1273], ["Ba", "4i", 0.474, 0, 0.726], ["Rh", "4i", 0.3381, 0, 0.6684], ["I", "2a", 0, 0, 0], ["Br", "2c", 0, 0, 0.5], ["Br", "4i", 0.3474, 0, 0.1637]], "relaxed_in": "r²SCAN+rVV10", "starting_structure": "a calculated one from the Alexandria database"}, "ground_state": {"method": "r²SCAN+rVV10", "program": "our DFT code", "energy_above_hull_meV_per_atom": 5, "magnetic_order": "none"}, "notes_on_the_results": {"notes": ["Within 1.5 eV of the Fermi level the density of states, per eV and atom and averaged over about 0.1 eV, is highest (1.15) at +1.40 eV. Unaveraged, it is under 0.002, as in a gap or a very light band, from about −1.13 to −0.53 eV."]}, "run_times": {"this_property": ["Our DFT code, r²SCAN+rVV10 single point with density of states, 2 runs (12 atoms, 256 k-points, 1,575-point k-mesh for the density of states): 2.7 to 3.0 min each on 16 vCPUs (Intel Xeon).", "Of these, the runs added for the analysis of the shells (methods run: r²SCAN+rVV10) used 43 vCPU-minutes.", "Of these, the runs added for the analysis of the Fermi level (methods run: r²SCAN+rVV10) used 49 vCPU-minutes.", "A calculation may also rest on runs that weren't added for it."]}}